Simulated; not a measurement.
{"formula": "BaCu3Ga", "space_group": "Imma", "property": "optical response and colour of a metal", "method": {"name": "r²SCAN", "program": "dft", "known_error": "In our tests on 21 metals, its reflectance near 633 nm missed the measured one by 4 percentage points in the median, but by 19 to 28 in copper, TiN and AuAl₂, and in an earlier test by 38 in VN."}, "notes": ["The spectrum is that of independent particles, without local fields or spin–orbit coupling. The free electrons' damping isn't calculated, but taken as 0.1 eV. The transitions between bands are smeared by 0.1 eV, and their lifetimes, which would smooth peaks and dips, are left out.", "A reflectance is a flat surface's at normal incidence, and the colour is that of its mirror reflection in daylight. They and ε are means over polarisations. The film is free-standing and has that mean ε, and the sunlight is AM1.5G. The sphere is far smaller than the wavelength, and a value for a range is a mean over photon energy.", "r²SCAN puts the filled d bands of Cu too high, so any transitions from them begin too low, in a true metal by some tenths of an eV.", "The lowest plasmon is taken as the first energy at which ε₁ rises through zero with an ε₂ under 2, or under 5 if that zero is sharp. The strongest peak of energy loss can lie far higher. Over 8 eV ε₁ often grazes zero, so the plasmon can be many eV wide, and another zero could have counted. Its energy hasn't been tested against measurement."], "structure": {"cell": {"a": 5.741, "b": 9.126, "c": 7.696}, "sites": [["Ba", "4e", 0, 0.25, 0.4143], ["Cu", "4e", 0, 0.25, 0.8829], ["Cu", "8g", 0.25, 0.5659, 0.25], ["Ga", "4a", 0, 0, 0]], "relaxed_in": "r²SCAN", "starting_structure": "a calculated one from the Alexandria database"}, "values": {"unscreened_plasma_energy_of_free_electrons_eV": 3.39, "least_unscreened_plasma_energy_over_polarisations_eV": 3.15, "polarisation_of_plasmon_and_onset": "along a", "lowest_plasmon_eV": 10.81, "interband_onset_eV": null, "reflectance_percent": {"450 nm": 51, "550 nm": 56, "633 nm": 58, "650 nm": 59}, "permittivity_at_633_nm": {"ε1": -5.9, "ε2": 14}, "interband_ε2": {"0.5 eV": 82, "0.75 eV": 52, "1 eV": 38, "1.25 eV": 29, "1.5 eV": 22, "2 eV": 13, "3 eV": 7.5, "5 eV": 5.3}, "plasmonic_quality_−ε1/ε2_at_633_nm": 0.44, "colour_CIELAB": {"L*": 80, "a*": 0, "b*": 4, "C*": 4}, "sunlight_absorbed_by_an_opaque_piece_percent": 37, "daylight_through_a_10_nm_film_percent": 34, "width_of_hyperbolic_range_eV": 0.0, "absorption_of_a_small_sphere_in_water_um2_per_um3": {"400 to 700 nm": 26, "700 to 1350 nm": 5.4}, "mean_interband_ε2_from_800_to_2500_nm": 41}, "ground_state": {"method": "r²SCAN", "program": "dft", "energy_above_hull_meV_per_atom": 67, "magnetic_order": "none"}, "notes_on_the_results": {"notes": ["The free electrons' plasma energy is 3.39 eV (3.5 along a, 3.5 along b and 3.1 along c). The plasmon is given for light polarised along a, where the crystal conducts best. With the transitions between bands, the lowest plasmon lies at 10.81 eV, where that polarisation's ε₁ rises through zero and ε₂, with the free electrons' part, is 0.88.", "For light polarised along a, the ε₂ of the transitions between bands is already over 1 at 0.3 eV, the lowest energy that is looked at, so no onset is given. A clear window, in which it stays under 1 just above the plasmon, is looked for only where the plasmon lies under 5 eV.", "At 633 nm, depending on the polarisation, it reflects 56% along a, 57% along b and 61% along c, a contrast of 4 points by the unrounded values.", "The absorption of a small sphere of it in water has no strong, clear peak between 0.5 and 5 eV, but rises to 89 μm² per μm³ by 5 eV. The sphere's plasmon needs ε₁ near −3.5 and a small ε₂."]}, "run_times": {"this_property": ["r²SCAN single point with independent-particle optics (10 atoms, 320 k-points, 80-point k-mesh for the optics, 151 bands, k·p interpolation between the k-points): 88 s on 4 vCPUs (AMD EPYC)."]}}